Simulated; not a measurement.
{"formula": "RbNaHfBr6", "space_group": "P-31c", "property": "Bader charges", "method": {"name": "r²SCAN+rVV10, with Bader's analysis of the density", "program": "our DFT code", "known_error": "In our tests on over 100 crystals, our DFT code's and VASP's mean charges of an element differed by 0.01 e in the median, and by about 0.3 e at most, in perchlorates, where our DFT code's match a calculation with all the electrons."}, "notes": ["A Bader charge is not an oxidation state: in a salt it's usually smaller, and in an alloy it also counts how the atoms share the space.", "Our own script averages the atoms' charges, and gives any maximum of the density on a bond between two like atoms of a non-metal or metalloid to those atoms.", "The values leave out spin–orbit coupling.", "The remaining notes are on the crystal's structure and ground state.", "The gap of a halide in r²SCAN+rVV10 is typically 25 to 35% too narrow, by our tests.", "With spin–orbit coupling a gap in r²SCAN+rVV10 is usually too narrow, so it needn't be nearer the real one than the gap without."], "values": {"mean_charges_e": {"Rb": 0.86, "Na": 0.87, "Hf": 2.35, "Br": -0.68}, "mean_basin_volumes_Å3": {"Rb": 29.4, "Na": 9.5, "Hf": 12.5, "Br": 42.7}}, "structure": {"cell": {"a": 7.293, "c": 13.952}, "sites": [["Rb", "2b", 0, 0, 0], ["Na", "2c", "1/3", "2/3", 0.25], ["Hf", "2d", "2/3", "1/3", 0.25], ["Br", "12i", 0.0314, 0.3885, 0.6403]], "relaxed_in": "r²SCAN+rVV10", "starting_structure": "a calculated one from the Alexandria database"}, "ground_state": {"method": "r²SCAN+rVV10", "program": "our DFT code", "energy_above_hull_meV_per_atom": 45, "magnetic_order": "none"}, "notes_on_the_results": {"notes": ["The basins leave out 4% of the cell, where the density is under 0.001 electrons per bohr³."]}, "run_times": {"this_property": ["Our DFT code, r²SCAN+rVV10 single point with Bader charges (18 atoms, 75 k-points): 19 s on 16 vCPUs (Intel Xeon)."]}}